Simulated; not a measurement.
{"formula": "Sr3(BO3)2", "space_group": "Pnnm", "property": "band gap", "method": {"name": "HSE06, without phonons or spin–orbit coupling, but for the values that name the coupling", "program": "dft", "known_error": "In our tests on crystals other than halides to which it gave 4 to 6 eV, HSE06 missed 14 measured band gaps by 0.4 eV on average, nearly always too narrow, and 28 edges of absorption by as much, either way."}, "values": {"band_gap_eV": 5.3, "gap_type": "direct", "valence_top_at": "Γ", "conduction_bottom_at": "Γ", "least_direct_gap_eV": 5.3, "band_gap_with_spin_orbit_eV": 5.3}, "structure": {"cell": {"a": 5.011, "b": 6.572, "c": 9.711}, "sites": [["Sr", "2a", 0, 0, 0], ["Sr", "4f", 0, 0.5, 0.188], ["B", "4g", 0.4686, 0.2622, 0], ["O", "4g", 0.265, 0.6856, 0], ["O", "8h", 0.167, 0.7261, 0.377]], "relaxed_in": "r²SCAN", "starting_structure": "a guess, made by putting other elements into another crystal's structure, and relaxing or resizing it with learned potentials"}, "ground_state": {"method": "r²SCAN", "program": "dft", "energy_above_hull_meV_per_atom": 59, "band_gap_eV": 4.18, "magnetic_order": "none"}, "notes_on_the_results": {"notes": ["Spin–orbit coupling doesn't change the gap in r²SCAN on this structure, and so is taken not to change HSE06's.", "The remaining notes are on the crystal's structure and ground state.", "The crystal lies 59 meV per atom above another structure of this formula, a measured one (COD 1100067) in space group R-3c."]}, "run_times": {"this_property": ["HSE06 single point with band energies (22 atoms, 16 k-points, bands at 5 k-points): 21 s on 16 vCPUs (AMD EPYC).", "r²SCAN+SOC single point with band energies (22 atoms, 36 k-points, with a search for the band edges over many further k-points): 15 s on 16 vCPUs (AMD EPYC).", "Together these used 9.6 vCPU-minutes.", "Of these, the runs added for a study of the band edges with spin–orbit coupling (methods run: r²SCAN+SOC) used 4.0 vCPU-minutes.", "A calculation may also rest on runs that weren't added for it."]}}